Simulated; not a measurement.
{"formula": "SnBr2", "space_group": "Pnma", "property": "Mössbauer parameters", "of": {"nucleus": "119Sn"}, "method": {"name": "r²SCAN+rVV10", "program": "dft", "known_error": "In our tests its isomer shifts missed 27 measured ones by 0.12 mm/s on average, and its splittings were typically a quarter off, and too large for tin(II)."}, "notes": ["The parameters are for atoms at rest. Velocities are for the γ ray of 23.87 keV. The splitting has the sign of eQVzz, for the excited level's tabulated quadrupole moment Q of −132 mb (Stone, IAEA, INDC(NDS)-0833, 2021).", "The isomer shift is against CaSnO₃ or SnO₂, from the density at the nucleus by a straight line that is fitted to the measured shifts of 27 sites. How well it ranks similar crystals hasn't been tested.", "Spin–orbit coupling is left out, which can move the gradients at and beside Sn. In our tests it moved some heavy elements' by next to nothing, and Bi's in Bi₂Se₃ by over half.", "The remaining notes are on the crystal's structure and ground state.", "The gap of a halide in r²SCAN+rVV10 is typically 25 to 35% too narrow, by our tests."], "values": {"sites": {"Sn": {"isomer_shift_mm_per_s": 3.96, "quadrupole_splitting_mm_per_s": 0.57, "Vzz_1e21_V_per_m2": -6.71, "asymmetry": 0.34, "Vzz_axis": "along a"}}}, "structure": {"cell": {"a": 8.574, "b": 4.181, "c": 10.433}, "sites": [["Sn", "4c", 0.1246, 0.25, 0.1684], ["Br", "4c", 0.0118, 0.25, 0.6799], ["Br", "4c", 0.3334, 0.25, 0.4483]], "relaxed_in": "r²SCAN+rVV10", "starting_structure": "a calculated one from the Materials Project"}, "ground_state": {"method": "r²SCAN+rVV10", "program": "dft", "energy_above_hull_meV_per_atom": 0, "magnetic_order": "none"}, "notes_on_the_results": {"notes": ["By Löwdin's projections, Sn's valence shell holds 1.94 s and 1.49 p electrons, of which the p orbital along the axis of Vzz holds 0.54 electrons, and the two across it 0.48 each on average. These counts move charge from anions to cations, so they compare only between sites with like neighbours, and to about 0.03 electron. In our tests an imbalance of under 0.2 electron followed the gradient poorly. In a few test crystals an s electron was worth about +3.6 mm/s of shift, and a p electron −0.4."]}, "run_times": {"this_property": ["r²SCAN+rVV10 single point with electric field gradients (12 atoms, 120 k-points): 16 s on 4 vCPUs (AMD EPYC).", "r²SCAN+rVV10 single point (12 atoms, 120 k-points): 26 s on 4 vCPUs (AMD EPYC).", "Together these used 2.8 vCPU-minutes."]}}